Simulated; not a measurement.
{"formula": "CdIn2Se3S", "space_group": "P1", "property": "spin–orbit splittings at the band edges", "method": {"name": "r²SCAN with spin–orbit coupling", "program": "dft", "known_error": "In our tests on 11 semiconductors with no atom heavier than tellurium, r²SCAN's split-off energies were typically 5% under the measured ones (in Carrier and Wei, arXiv:cond-mat/0403409), while its gaps are usually too narrow, and its spin splittings have had only one test against measurement (Sakano et al., arXiv:1205.3005)."}, "notes": ["The bands, and so the gap, were made self-consistent with spin–orbit coupling, with no atom moved.", "The remaining notes are on the crystal's structure and ground state.", "The gap in r²SCAN+rVV10 is typically 20 to 30% too narrow, by our tests."], "structure": {"cell": {"a": 5.815, "b": 5.845, "c": 7.043, "alpha": 65.43, "beta": 65.73, "gamma": 89.57}, "sites": [["Cd", "1a", 0, 0, 0], ["In", "1a", 0.2461, 0.7539, 0.5077], ["In", "1a", 0.4906, 0.5056, 0.0027], ["Se", "1a", 0.0851, 0.141, 0.2809], ["Se", "1a", 0.6254, 0.587, 0.2806], ["Se", "1a", 0.8564, 0.3748, 0.7256], ["S", "1a", 0.3897, 0.8871, 0.7406]], "relaxed_in": "r²SCAN+rVV10", "starting_structure": "a calculated one from the Open Quantum Materials Database"}, "values": {"r²SCAN_gap_without_the_coupling_eV": 1.55, "r²SCAN_gap_with_the_coupling_eV": 1.46, "valence_top_at": "Γ", "conduction_bottom_at": "Γ", "valence_split_off_energy_eV": 0.3, "valence_spin_splitting_meV": 0, "valence_spin_splitting_coefficient_α_eV_Å": 0.11, "conduction_spin_splitting_meV": 0, "conduction_spin_splitting_coefficient_α_eV_Å": 0.15}, "ground_state": {"method": "r²SCAN+rVV10", "program": "dft", "energy_above_hull_meV_per_atom": 17, "magnetic_order": "none"}, "notes_on_the_results": {"notes": ["Without the coupling, the valence edge at Γ has three levels within 160 meV. With it, the second pair of levels there lies 93 meV lower than the first, and the third 373 meV lower. That fits one threefold level which the crystal field has split, with a split-off energy of 297 meV, though the levels' orbitals weren't examined.", "Without the coupling, the conduction edge isn't a threefold level that lies clear of the other bands, so it gets no split-off energy.", "Spins at the valence edge: the band's two branches lie within 1 meV of each other. Near Γ they part by 2αk, with a linear coefficient α of 0.11 eV Å roughly along [3 0 1], under 0.05 roughly along [1 −2 −1], and next to nothing at right angles to both. The spins keep mostly to one axis, roughly along [1 1 −1]. Their component along it makes up 100% of their squared length, with each direction of k weighted by its splitting squared. But the spin–orbit field that splits the branches keeps less to one axis than the spins do, since they follow it more fully along some axes than along others. The field's share, which is the largest α² over the sum of α² along α's three principal axes, is 85%, and counts as the overall share. Rashba's pattern makes up 49% of the spins' squared length, with the same weights.", "Spins at the conduction edge: the band's two branches lie within 1 meV of each other. Near Γ they part by 2αk, with a linear coefficient α of 0.15 eV Å roughly along [0 0 1], 0.12 roughly along [3 −2 0], and next to nothing at right angles to both. The spins circle round the point at right angles to k, in Rashba's pattern. Their component along any one axis makes up at most 61% of their squared length, with each direction of k weighted by its splitting squared. Rashba's pattern makes up 92% of the spins' squared length, with the same weights."]}, "run_times": {"this_property": ["r²SCAN single point (7 atoms, 4×4×4 k-mesh): 15 s on 4 vCPUs (Intel Xeon).", "r²SCAN single point (7 atoms, 240 k-points): 25 s on 16 vCPUs (Intel Xeon).", "r²SCAN single point with band energies (7 atoms, 4×4×4 k-mesh, bands at 196 k-points): 11 s on 16 vCPUs (Intel Xeon).", "r²SCAN single point with band energies (7 atoms, 4×4×4 k-mesh, bands at 7 k-points): 21 s on 4 vCPUs (Intel Xeon).", "r²SCAN+SOC single point with band energies (7 atoms, 4×4×4 k-mesh, with a search for the band edges over many further k-points): 46 s on 16 vCPUs (Intel Xeon).", "Together these used 24 vCPU-minutes."]}}